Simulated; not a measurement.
{"formula": "Y2SnF8", "space_group": "C2/m", "property": "spin–orbit splittings at the band edges", "method": {"name": "r²SCAN with spin–orbit coupling", "program": "dft", "known_error": "In our tests on 11 semiconductors with no atom heavier than tellurium, r²SCAN's split-off energies were typically 5% under the measured ones (in Carrier and Wei, arXiv:cond-mat/0403409), while its gaps are usually too narrow, and its spin splittings have had only one test against measurement (Sakano et al., arXiv:1205.3005)."}, "notes": ["The bands, and so the gap, were made self-consistent with spin–orbit coupling, with no atom moved.", "The crystal has an inversion, which with time reversal keeps every level twofold, so no band's spins are split.", "Coordinates of k are in the reciprocal axes of the conventional cell.", "The remaining notes are on the crystal's structure and ground state.", "The gap of a halide in r²SCAN is typically 25 to 35% too narrow, by our tests."], "structure": {"cell": {"a": 14.723, "b": 3.677, "c": 5.62, "beta": 109.8}, "sites": [["Y", "4i", 0.3193, 0, 0.3124], ["Sn", "2a", 0, 0, 0], ["F", "4i", 0.1026, 0, 0.4666], ["F", "4i", 0.1841, 0, 0.9604], ["F", "4i", 0.2867, 0, 0.6729], ["F", "4i", 0.4538, 0, 0.2114]], "relaxed_in": "r²SCAN", "starting_structure": "a calculated one from the Alexandria database"}, "values": {"r²SCAN_gap_without_the_coupling_eV": 4.28, "r²SCAN_gap_with_the_coupling_eV": 4.23, "valence_top_at": "near k = (0.08, 0.5, 0)", "conduction_bottom_at": "zone-boundary point k = (1, 0, 0)", "valence_spin_splitting_meV": 0, "valence_spin_splitting_coefficient_α_eV_Å": 0, "conduction_spin_splitting_meV": 0, "conduction_spin_splitting_coefficient_α_eV_Å": 0}, "ground_state": {"method": "r²SCAN", "program": "dft", "energy_above_hull_meV_per_atom": 59, "magnetic_order": "none"}, "notes_on_the_results": {"notes": ["Without the coupling, neither edge is a threefold level that lies clear of the other bands, so no split-off energy is given."]}, "run_times": {"this_property": ["r²SCAN+SOC single point with band energies (11 atoms, 64 k-points, with a search for the band edges over many further k-points): 11 s on 16 vCPUs (AMD EPYC)."]}}